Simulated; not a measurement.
{"formula": "FeIrP", "space_group": "F-43m", "property": "magnetic moments under pressure", "method": {"name": "r²SCAN, from cells of slightly less and more volume with the shape and atoms relaxed, at 0 K", "program": "dft", "known_error": "In our tests of r²SCAN on three strongly magnetic metals, the net moment's fall with pressure was within 12% of the measured one in two of them, but three times too small in YFe₂, and in 29 crystals whose d ln m/d ln V was 1 or more, another meta-GGA found no magnetic order in half, and typically differed by a factor of two in the rest."}, "notes": ["The values leave out spin–orbit coupling.", "The remaining notes are on the crystal's structure and ground state.", "r²SCAN puts the magnetic metals Cr, Fe and Co too low in energy beside many of their compounds, so one that has been made can seem unstable, most of all where that element is among its competing phases.", "r²SCAN can give a metal moments that are too large, or that the real one lacks, and can choose the wrong order."], "caution": "Some of these results are doubtful; see the notes after them.", "values": {"log_moment_slope_with_log_volume": 2.39, "hydrostatic_bulk_modulus_GPa": 200}, "structure": {"cell": {"a": 5.431}, "sites": [["Fe", "4a", 0, 0, 0], ["Ir", "4b", 0.5, 0.5, 0.5], ["P", "4c", 0.25, 0.25, 0.25]], "relaxed_in": "r²SCAN", "starting_structure": "a calculated one from the Alexandria database"}, "ground_state": {"method": "r²SCAN", "program": "dft", "energy_above_hull_meV_per_atom": 204, "magnetic_order": "antiferromagnetic"}, "notes_on_the_results": {"notes": ["With 2% less and more volume (steps of 0.02 in ln V), and the shape and atoms relaxed, in the same magnetic order, the pressure changes by +4.21 and −3.79 GPa, which is a bulk modulus of 200 GPa.", "The integral of the spin density's size, which is 0.81 μB per atom, changes by −4.85% when squeezed and by +4.70% when stretched, so d ln m/d ln V is 2.39.", "In this method a strain lowers the structure's energy, so it is mechanically unstable, and these results are for it with its symmetry kept.", "The remaining notes are on the crystal's structure and ground state.", "Another structure of this formula, one built by analogy with a form of FeCoP, in space group Pnma, lies 67 meV per atom below the crystal.", "In its magnetic order, a distortion strains the crystal by up to 1.0% and shifts atoms by up to 0.01 Å, which is averaged out in the structure that is given."]}, "run_times": {"this_property": ["r²SCAN relaxation in a fixed cell, 5 runs (6 atoms, 1,323 k-points, spin-polarised): from 15 s (2 steps) to 24 s (3 steps) on 16 vCPUs (Intel Xeon), summing to 1.7 min."]}}